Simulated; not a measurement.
{"formula": "K4MnMo3O12", "space_group": "P-1", "property": "Bader charges", "method": {"name": "r²SCAN+U (U = 1.7 eV on Mn and 2.7 eV on Mo), with Bader's analysis of the density", "program": "our DFT code", "known_error": "In our tests on over 100 crystals, our DFT code's and VASP's mean charges of an element differed by 0.01 e in the median, and by about 0.3 e at most, in perchlorates, where our DFT code's match a calculation with all the electrons."}, "notes": ["Sites are numbered by element in the order of the structure's list, and are given only where an element's atoms differ by 0.05 e or more.", "A Bader charge is not an oxidation state: in a salt it's usually smaller, and in an alloy it also counts how the atoms share the space.", "Our own script averages the atoms' charges, and gives any maximum of the density on a bond between two like atoms of a non-metal or metalloid to those atoms.", "The remaining notes are on the crystal's structure and ground state.", "In our tests on oxides of divalent Mn or Ni, the gap in r²SCAN with a U was mostly too narrow, by up to 1.8 eV.", "r²SCAN+U can choose the wrong magnetic order, or give one to a crystal that really has none."], "structure": {"cell": {"a": 7.748, "b": 9.913, "c": 10.065, "alpha": 92.92, "beta": 106.54, "gamma": 105.44}, "sites": [["K", "1a", 0, 0, 0], ["K", "1d", 0.5, 0, 0], ["K", "2i", 0.1445, 0.5663, 0.8838], ["K", "2i", 0.2474, 0.5261, 0.4732], ["K", "2i", 0.2761, 0.2371, 0.7766], ["Mn", "2i", 0.3476, 0.1214, 0.4504], ["Mo", "2i", 0.1189, 0.8487, 0.6112], ["Mo", "2i", 0.2571, 0.8084, 0.2479], ["Mo", "2i", 0.3804, 0.3608, 0.1869], ["O", "2i", 0.0531, 0.6912, 0.2658], ["O", "2i", 0.1074, 0.1482, 0.4967], ["O", "2i", 0.104, 0.6713, 0.6311], ["O", "2i", 0.1757, 0.9461, 0.7767], ["O", "2i", 0.201, 0.4413, 0.1327], ["O", "2i", 0.2483, 0.9867, 0.2651], ["O", "2i", 0.2643, 0.7824, 0.0767], ["O", "2i", 0.3031, 0.9175, 0.5361], ["O", "2i", 0.3436, 0.2175, 0.0593], ["O", "2i", 0.387, 0.3084, 0.3568], ["O", "2i", 0.4032, 0.5117, 0.7904], ["O", "2i", 0.4623, 0.7739, 0.3599]], "relaxed_in": "r²SCAN+U (U = 1.7 eV on Mn and 2.7 eV on Mo)", "starting_structure": "a calculated one from the Materials Project"}, "values": {"mean_charges_e": {"K": 0.88, "Mn": 1.61, "Mo": 2.73, "O": -1.11}, "charges_of_unlike_sites_e": {"O1": -1.07, "O2": -1.15, "O3": -1.08, "O4": -1.08, "O5": -1.07, "O6": -1.14, "O7": -1.06, "O8": -1.16, "O9": -1.11, "O10": -1.18, "O11": -1.08, "O12": -1.16}, "mean_basin_volumes_Å3": {"K": 20.4, "Mn": 10.6, "Mo": 11.2, "O": 18.9}}, "ground_state": {"method": "r²SCAN+U", "program": "our DFT code", "energy_above_hull_meV_per_atom": 0, "magnetic_order": "antiferromagnetic"}, "run_times": {"this_property": ["Our DFT code, r²SCAN+U single point with Bader charges (40 atoms, 60 k-points, spin-polarised): 2.6 min on 16 vCPUs (AMD EPYC)."]}}